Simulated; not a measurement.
{"formula": "P4S6", "space_group": "P2_1/c", "property": "Bader charges", "method": {"name": "r²SCAN+rVV10, with Bader's analysis of the density", "program": "our DFT code", "known_error": "In our tests on over 100 crystals, our DFT code's and VASP's mean charges of an element differed by 0.01 e in the median, and by about 0.3 e at most, in perchlorates, where our DFT code's match a calculation with all the electrons."}, "notes": ["Sites are numbered by element in the order of the structure's list, and are given only where an element's atoms differ by 0.05 e or more.", "A Bader charge is not an oxidation state: in a salt it's usually smaller, and in an alloy it also counts how the atoms share the space.", "Our own script averages the atoms' charges, and gives any maximum of the density on a bond between two like atoms of a non-metal or metalloid to those atoms.", "The remaining notes are on the crystal's structure and ground state.", "In a crystal of molecules, the gap in r²SCAN+rVV10 was typically 35 to 45% narrower than by G₀W₀ in our tests."], "structure": {"cell": {"a": 6.992, "b": 11.993, "c": 11.524, "beta": 103.84}, "sites": [["P", "4e", 0.1704, 0.0466, 0.257], ["P", "4e", 0.2321, 0.1117, 0.8532], ["P", "4e", 0.2691, 0.5624, 0.4445], ["P", "4e", 0.2805, 0.582, 0.1603], ["S", "4e", 0.0239, 0.107, 0.3898], ["S", "4e", 0.0253, 0.1245, 0.0962], ["S", "4e", 0.076, 0.6184, 0.7179], ["S", "4e", 0.3478, 0.0872, 0.7007], ["S", "4e", 0.3865, 0.6427, 0.0341], ["S", "4e", 0.4036, 0.6541, 0.3287]], "relaxed_in": "r²SCAN+rVV10", "starting_structure": "a calculated one from the Materials Project"}, "values": {"mean_charges_e": {"P": 0.96, "S": -0.64}, "charges_of_unlike_sites_e": {"P1": 0.93, "P2": 0.63, "P3": 0.62, "P4": 1.66, "S1": -0.57, "S2": -0.6, "S3": -0.59, "S4": -0.58, "S5": -0.9, "S6": -0.59}, "mean_basin_volumes_Å3": {"P": 17.0, "S": 27.8}}, "ground_state": {"method": "r²SCAN+rVV10", "program": "our DFT code", "energy_above_hull_meV_per_atom": 10, "magnetic_order": "none"}, "run_times": {"this_property": ["Our DFT code, r²SCAN+rVV10 single point with Bader charges (40 atoms, 48 k-points): 18 s on 16 vCPUs (AMD EPYC)."]}}